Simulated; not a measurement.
{"formula": "RuP4", "space_group": "P-1", "property": "phonon spectrum", "method": {"name": "harmonic phonons by finite displacements in r²SCAN", "program": "The DFT code for the forces and phonopy 4.13 for the interpolation, with our own scripts for the force constants and sums", "known_error": "In our tests of r²SCAN on insulators without moments, the highest optical frequency at Γ, without any longitudinal shift, was typically 1.3% from the measured one (91 crystals) and the entropy at 298 K 1.2% (62), with nine in ten within about 6 and 4%, but one soft polar mode was 30% too low."}, "notes": ["The force constants are from frozen waves at 12 distinct wavevectors, on a superlattice that is at least 14 Å across.", "The LO–TO splitting is from Born charges and ε∞ found by perturbation theory with r²SCAN.", "The sums over the modes are given whether or not the crystal survives to each temperature, and leave out anharmonicity and thermal expansion.", "An instability between the calculated wavevectors could be missed, as could a weak one to a uniform strain.", "The Debye temperature is that of a Debye spectrum with the same mean frequency, and can lie far from the usual one, which rests on the sound waves.", "The dispersion's lines are in the reciprocal axes of the conventional cell, and run from Γ up to the wave that doubles the primitive cell. A point with * is interpolated, which is least sure for the lowest branches, and can make a real mode imaginary. At ζ = 0 the longitudinal modes have their shift for that direction.", "Wavevectors q are in the reciprocal axes of the conventional cell.", "The remaining notes are on the crystal's structure and ground state.", "The gap in r²SCAN is typically 20 to 30% too narrow, by our tests."], "values": {"has_imaginary_modes": false, "highest_frequency_cm-1": 535, "optical_frequencies_at_gamma_cm-1": [184, 184, 188, 190, 202, 214, 218, 232, 236, 236, 243, 258, 259, 265, 276, 288, 291, 304, 308, 320, 328, 340, 340, 352, 366, 378, 386, 394, 410, 415, 432, 454, 456, 458, 470, 478, 481, 489, 501, 519, 519, 529], "frequencies_at_zone_boundary_cm-1": {"q = (0, 1/2, 0)": [110, 113, 126, 140, 161, 170, 183, 187, 201, 223, 223, 240, 241, 253, 253, 268, 277, 284, 290, 301, 304, 308, 310, 333, 336, 344, 351, 367, 369, 377, 391, 410, 419, 436, 450, 452, 458, 468, 478, 485, 490, 507, 516, 522, 535], "q = (0, 0, 1/2)": [111, 113, 124, 124, 159, 161, 192, 197, 204, 219, 229, 237, 238, 248, 259, 260, 276, 291, 292, 295, 300, 308, 314, 326, 344, 345, 357, 365, 374, 376, 391, 397, 433, 438, 444, 457, 458, 468, 475, 480, 490, 509, 512, 523, 533], "q = (0, 1/2, 1/2)": [112, 120, 136, 145, 149, 168, 175, 178, 207, 211, 229, 234, 244, 249, 254, 272, 281, 286, 294, 297, 302, 314, 316, 332, 339, 349, 349, 360, 371, 374, 402, 406, 420, 436, 440, 454, 461, 466, 485, 486, 496, 502, 512, 523, 530], "q = (1/2, 1/2, 0)": [139, 144, 161, 162, 171, 177, 195, 197, 205, 212, 215, 215, 222, 234, 252, 258, 259, 271, 287, 290, 300, 306, 312, 314, 348, 356, 362, 375, 388, 393, 403, 409, 432, 445, 446, 453, 457, 470, 480, 487, 491, 503, 512, 524, 525], "q = (1/2, 0, 0)": [143, 157, 165, 170, 172, 185, 190, 192, 208, 213, 215, 226, 239, 240, 241, 252, 255, 269, 283, 284, 297, 304, 305, 327, 348, 349, 351, 360, 390, 395, 408, 410, 430, 436, 444, 458, 466, 468, 478, 485, 491, 504, 510, 523, 531], "q = (1/2, 0, 1/2)": [144, 148, 163, 174, 176, 188, 191, 196, 201, 204, 207, 212, 219, 238, 253, 260, 268, 271, 273, 295, 296, 307, 315, 317, 344, 346, 354, 379, 388, 399, 405, 414, 424, 444, 447, 457, 459, 469, 482, 485, 495, 505, 511, 522, 527], "q = (1/2, 1/2, 1/2)": [145, 148, 155, 166, 177, 182, 188, 194, 194, 195, 216, 216, 230, 235, 250, 259, 266, 274, 283, 291, 300, 301, 314, 322, 347, 352, 358, 377, 389, 390, 404, 411, 419, 443, 452, 453, 462, 465, 481, 484, 495, 506, 506, 528, 530]}, "dispersion_cm-1": {"(ζ, 0, 0)": {"ζ = 0": [0, 0, 0, 184, 184, 188, 190, 202, 214, 218, 232, 236, 236, 243, 258, 259, 266, 276, 291, 303, 308, 311, 328, 330, 340, 340, 353, 366, 378, 386, 394, 409, 415, 432, 455, 456, 458, 470, 478, 481, 489, 501, 519, 519, 529], "ζ = 1/4": [89, 93, 131, 177, 182, 187, 188, 205, 209, 213, 226, 230, 232, 237, 250, 255, 263, 278, 280, 297, 305, 308, 317, 327, 344, 348, 354, 360, 383, 391, 398, 414, 417, 433, 454, 456, 461, 471, 476, 485, 489, 503, 512, 524, 528], "ζ = 1/2": [143, 157, 165, 170, 172, 185, 190, 192, 208, 213, 215, 226, 239, 240, 241, 252, 255, 269, 283, 284, 297, 304, 305, 327, 348, 349, 351, 360, 390, 395, 408, 410, 430, 436, 444, 458, 466, 468, 478, 485, 491, 504, 510, 523, 531]}, "(0, ζ, 0)": {"ζ = 0": [0, 0, 0, 184, 184, 188, 190, 202, 214, 218, 232, 236, 236, 244, 258, 259, 268, 276, 290, 299, 308, 312, 320, 328, 340, 340, 356, 366, 379, 386, 394, 409, 415, 432, 454, 456, 459, 470, 478, 481, 489, 501, 519, 519, 529], "ζ = 1/4*": [59, 68, 98, 163, 174, 180, 184, 202, 203, 225, 226, 235, 237, 252, 258, 268, 268, 277, 290, 303, 308, 308, 314, 330, 337, 342, 354, 366, 378, 379, 396, 404, 421, 431, 449, 455, 460, 472, 475, 483, 489, 504, 517, 521, 532], "ζ = 1/2": [110, 113, 126, 140, 161, 170, 183, 187, 201, 223, 223, 240, 241, 253, 253, 268, 277, 284, 290, 301, 304, 308, 310, 333, 336, 344, 351, 367, 369, 377, 391, 410, 419, 436, 450, 452, 458, 468, 478, 485, 490, 507, 516, 522, 535]}, "(0, 0, ζ)": {"ζ = 0": [0, 0, 0, 184, 184, 188, 190, 203, 217, 218, 232, 236, 236, 245, 258, 259, 270, 276, 290, 293, 305, 308, 320, 328, 340, 345, 359, 366, 378, 386, 394, 409, 415, 433, 454, 456, 458, 470, 478, 481, 489, 501, 519, 519, 529], "ζ = 1/4*": [58, 67, 88, 159, 164, 187, 195, 200, 212, 216, 225, 241, 243, 247, 254, 258, 274, 284, 291, 296, 302, 309, 317, 326, 342, 345, 358, 367, 377, 380, 392, 397, 432, 435, 449, 452, 460, 469, 476, 481, 490, 503, 516, 521, 531], "ζ = 1/2": [111, 113, 124, 124, 159, 161, 192, 197, 204, 219, 229, 237, 238, 248, 259, 260, 276, 291, 292, 295, 300, 308, 314, 326, 344, 345, 357, 365, 374, 376, 391, 397, 433, 438, 444, 457, 458, 468, 475, 480, 490, 509, 512, 523, 533]}}, "density_of_states": {"bin_width_cm-1": 40, "percent_of_modes": [0, 1, 2, 5, 10, 11, 11, 12, 9, 8, 7, 11, 10, 4]}, "mean_frequency_cm-1": 327, "mean_frequency_by_element_cm-1": {"Ru": 214, "P": 355}, "debye_temperature_of_the_mean_frequency_K": 627, "widest_gap_cm-1": 0, "zero_point_energy_meV_per_atom": 60.7, "vibrational_free_energy_meV_per_atom": {"50 K": 61, "100 K": 60, "200 K": 53, "298 K": 38, "600 K": -46, "1000 K": -214}, "vibrational_entropy_J_per_K_mol_atoms": {"50 K": 0.5, "100 K": 3.1, "200 K": 11.0, "298 K": 18.3, "600 K": 33.8, "1000 K": 46.1}, "isochoric_heat_capacity_J_per_K_mol_atoms": {"50 K": 1.5, "100 K": 7.0, "200 K": 16.0, "298 K": 20.1, "600 K": 23.6, "1000 K": 24.4}, "isochoric_specific_heat_at_298_K_J_per_g_K": 0.446, "mean_on_site_force_constant_N_per_m": {"Ru": 305, "P": 253}, "rms_displacement_along_one_axis_at_298_K_Å": {"Ru": 0.05, "P": 0.06}, "rms_displacement_along_one_axis_at_0_K_Å": {"Ru": 0.03, "P": 0.042}, "rms_displacement_by_axis_at_298_K_Å": {"Ru": {"a": 0.05, "b": 0.05, "c": 0.051}, "P": {"a": 0.06, "b": 0.06, "c": 0.06}}}, "structure": {"cell": {"a": 4.732, "b": 7.17, "c": 7.548, "alpha": 111.1, "beta": 90.37, "gamma": 100.52}, "sites": [["Ru", "1a", 0, 0, 0], ["Ru", "2i", 0.0587, 0.6265, 0.3291], ["P", "2i", 0.1787, 0.1616, 0.7849], ["P", "2i", 0.2059, 0.7042, 0.8759], ["P", "2i", 0.273, 0.4272, 0.4508], ["P", "2i", 0.3409, 0.914, 0.5625], ["P", "2i", 0.3912, 0.1691, 0.2316], ["P", "2i", 0.4016, 0.6317, 0.0993]], "relaxed_in": "r²SCAN", "starting_structure": "a measured one from the Crystallography Open Database"}, "ground_state": {"method": "r²SCAN", "program": "dft", "energy_above_hull_meV_per_atom": 0, "magnetic_order": "none"}, "notes_on_the_results": {"notes": ["The optical frequencies at Γ are without the shift of the longitudinal modes, which takes none above the highest.", "The zone's boundary is listed only where a wave doubles the cell. The softest mode there has 53% of its kinetic energy on Ru and 47% on P, and moves the atoms mostly along c. Ru moves furthest.", "The spectrum has no gap wider than 6 cm⁻¹."]}, "run_times": {"this_property": ["r²SCAN single point, 309 runs: from 7 s (15 atoms, 128 k-points) to 97 s (60 atoms, 32 k-points) on 16 vCPUs, summing to 2.1 h.", "r²SCAN DFPT permittivity and Born charges with their ground state (15 atoms, 72 k-points, 240-point k-mesh for the density and further k-points of its own for the field's response): 1.9 min on 16 vCPUs (AMD EPYC).", "phonopy, phonon spectrum and thermal properties from given force constants (15 atoms): 7 s on 4 vCPUs (AMD EPYC).", "phonopy, phonon density of states from given force constants (15 atoms): 4 s on 4 vCPUs (AMD EPYC).", "phonopy, phonon dispersion from given force constants (15 atoms): 2 s on 4 vCPUs (AMD EPYC).", "Together these used 35 vCPU-hours."]}}